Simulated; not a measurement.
{"title": "On NiCl₂(10-14) with one added NiCl₂ unit, one Ni atom takes 1 NH₃", "sort": "ligand addition", "process": "A model of a step in thermal atomic layer etching. Materials and reagents are varied systematically, so this pair needn't be a known or workable etch.", "surface": "NiCl₂(10-14) with one added NiCl₂ unit. The reacting atom is the added Ni. As prepared it has 4 Cl as neighbours, of which 1 Cl is terminal. But the starting surface here is a rebuilt form that a search found, 0.07 eV below the prepared one in r²SCAN+rVV10, in which the Ni atom has moved 2.9 Å and has 4 Cl as neighbours.", "notation": "Each energy is that of its equation's right side less the left, so it's negative where energy is released. What isn't in square brackets is a gas.", "series": [{"series": "On chlorides, heavier halides and chlorinated surfaces, a metal atom takes 1 NH₃", "what_changes": "the surface", "here": "NiCl₂(10-14) with one added NiCl₂ unit"}, {"series": "On NiCl₂(10-14) with one added NiCl₂ unit, one Ni atom takes 1 of a neutral base", "what_changes": "the ligand", "here": "NH₃"}, {"series": "On NiCl₂(10-14) with one added NiCl₂ unit, one Ni atom takes one NH₃ after another", "what_changes": "their number", "here": 1}], "method": {"slab": "The slab was cut from the crystal, at r²SCAN+rVV10's lattice, as a stoichiometric and nonpolar one whose ending the learned potential PET-MAD chose. Both its sides were relaxed in r²SCAN+rVV10 before its lowest atoms were held. One formula unit was then put on top, in the lowest place that the potential found, as a model of a rough surface. Its ions start in high spin, all parallel. The searches for lower electronic states keep that order, and no Hubbard U is used. For this record DFT relaxed all but the 18 held atoms of the slab's 75 (Ni₂₅Cl₅₀), in a periodic cell of 12.48 by 12.48 Å at 112° (1.44 nm²) that is 30 Å high.", "dft": "Plane-wave PAW DFT in our DFT code, with a cutoff of 570 eV (around which the plane waves fade out), the Γ point alone, Gaussian smearing of 0.02 eV and a dipole correction. Each gas is one molecule in a box, at the same cutoff. Structures were converged on r²SCAN+rVV10's own forces, to 0.03 eV/Å unless a doubt says otherwise, by our optimiser, in which a learned potential only chooses the next point. Each energy is then a single point with a search for lower electronic states, magnetic ones included. The values in HSE06-D3(BJ), rev-vdW-DF2, RPBE and ωB97M-V are such single points on r²SCAN+rVV10's structures, and not those methods' own minima or saddles. RPBE has no dispersion term, so can put a state that dispersion binds, as it does a large adsorbed molecule, far too high.", "search": "Each changed surface was searched with the potential PET-MAD-S 1.6, learned from r²SCAN without spin, with D3(BJ) added, in 240 to 480 relaxations from random starts, short hot dynamics, ligands placed anew and hops of anions. That potential was shown Mg in place of Ni, and Zn for the reacting atom. The lowest forms were then annealed and ranked again by a second learned potential, for further starts. Only forms in which every ligand is whole and bonded to the reacting atom, and no other metal atom has moved by over 1.6 Å, were counted. Those counts include a deeper search, from new starts and with more moves of anions, for the surface without its Ni atom and 2 Cl. The vacancy was also searched without the limit on moves, which gained 0.1 eV at most. More starts were then made from these states' forms and their relatives' (with other ligands, or more or fewer, on this slab or a like one), and most were first relaxed and ranked with a second learned potential. Such a start led DFT to the given form of [the starting surface]. This record's counts and times leave out that ranking, and the starts that weren't kept. Molecules' shapes and spins were searched with the learned potential OrbMol-v2. DFT relaxed the lowest one or few of each, and its own lowest is given. A lower form may exist.", "crystal": "The bulk crystal is NiCl₂ in the space group R-3m, relaxed in r²SCAN+rVV10, with a 7×7×7 mesh of k-points. It starts as a ferromagnet, and its largest moment in μB ends at 1.7 in HSE06-D3(BJ), 1.5 in RPBE, 1.4 in rev-vdW-DF2, 1.6 in r²SCAN+rVV10 and 1.7 in ωB97M-V."}, "known_errors": ["This sort of step hasn't been checked against measurements on surfaces.", "A search with twice the effort and another seed led DFT to a form of one of the changed surfaces over 0.1 eV lower in 11 of 46 repeated cases (by up to 1.33 eV). Those repeats were made without any deeper search. On halides, slabs with 1.5 to 2.1 times the atoms changed 12 cases' energies by 0.076 eV on average (2.1% of their mean size), and by at most 0.22. VASP, on the same structures and where it found the same total moments, changed 26 cases' energies by 0.035 eV on average (1.3% of their mean size), and by at most 0.18. A finer k-mesh changed 24 cases' energies by 0.007 eV on average (0.2% of their mean size), and by at most 0.08.", "With two or more ligands on the atom, one search alone can miss a far lower form. ", "Molecules and crystals passed our check of the changes between like cases, against measured or tabulated enthalpies, which include the vibrations that these energies lack. r²SCAN+rVV10's mean errors, with their shares of the enthalpies' mean size, were 0.17 eV (5%) for 19 sublimations of halides, 0.10 eV (9%) for 13 gaseous dimers and adducts, 0.31 eV (33%) for 9 gas reactions that each exchange two to four F for Cl (half of it from InF₃ alone) and 0.33 eV (35%) for 4 reactions that form gaseous acetylacetonates. In the first two groups its values mostly lie above the enthalpies. On r²SCAN+rVV10's structures the four shares were 4, 8, 50 and 52% in HSE06-D3(BJ); 11, 10, 39 and 46% in rev-vdW-DF2; 43, 42, 41 and 53% in RPBE; 4, 5, 35 and 24% in ωB97M-V.", "Energies are electronic ones, extrapolated to no smearing, with no zero-point, thermal or entropy terms and no spin–orbit coupling. They hold for this slab and coverage, and the slab's size wasn't varied for this case.", "These are differences between minima. No barrier was calculated, nor any decomposition of the ligands, and each gas is the one written molecule, though some would condense or form larger ones."], "values": [{"quantity": "energy to take up the last ligand", "definition": "[the starting surface] + NH₃ → [the surface with 1 NH₃ on its Ni atom]", "eV": {"r²SCAN+rVV10": -1.72, "HSE06-D3(BJ)": -1.73, "rev-vdW-DF2": -1.61, "RPBE": -1.06, "ωB97M-V": -1.74}, "agreement": "The 4 methods with dispersion agree on the sign, and span 0.13 eV, or 8% of r²SCAN+rVV10's value. RPBE, without dispersion, has the same sign as r²SCAN+rVV10."}, {"quantity": "energy for the atom to leave with its ligands", "definition": "[the surface with 1 NH₃ on its Ni atom] → [the surface without its Ni atom and 2 Cl] + NiCl₂(NH₃)", "eV": {"r²SCAN+rVV10": 1.95, "HSE06-D3(BJ)": 1.88, "rev-vdW-DF2": 1.6, "RPBE": 0.35, "ωB97M-V": 1.95}, "agreement": "The 4 methods with dispersion agree on the sign, and span 0.35 eV, or 18% of r²SCAN+rVV10's value. RPBE, without dispersion, has the same sign as r²SCAN+rVV10."}, {"quantity": "energy for the atom to leave as its plain halide", "definition": "[the starting surface] → [the surface without its Ni atom and 2 Cl] + NiCl₂", "eV": {"r²SCAN+rVV10": 1.54, "HSE06-D3(BJ)": 1.44, "rev-vdW-DF2": 1.03, "ωB97M-V": 1.49}}, {"quantity": "energy of the whole removal from this site", "definition": "[the starting surface] + NH₃ → [the surface without its Ni atom and 2 Cl] + NiCl₂(NH₃)", "eV": {"r²SCAN+rVV10": 0.23, "HSE06-D3(BJ)": 0.16, "rev-vdW-DF2": -0.01, "ωB97M-V": 0.21}}, {"quantity": "energy of the whole removal from the bulk crystal", "definition": "[one Ni atom's share of the bulk crystal] + NH₃ → NiCl₂(NH₃)", "eV": {"r²SCAN+rVV10": 1.3, "HSE06-D3(BJ)": 1.28, "rev-vdW-DF2": 0.99, "RPBE": 0.04, "ωB97M-V": 1.33}, "agreement": "The 4 methods with dispersion agree on the sign, and span 0.34 eV, or 26% of r²SCAN+rVV10's value. RPBE, without dispersion, has the same sign as r²SCAN+rVV10."}], "notes": ["With 1 NH₃, the Ni atom has moved 5.3 Å from its place in the rebuilt surface.", "In rev-vdW-DF2 a slab has next to no gap where r²SCAN+rVV10 gives it one, so those values are less sure.", "RPBE's values are less sure, since the program warned of the starting surface (lower energy magnetic state)."], "states": {"about": "All of these are r²SCAN+rVV10's, unless a key names another method. An atom's number is its place in the cell, and a bonded neighbour is any atom within about 1.3 times the sum of the covalent radii. Atoms' moments are Hirshfeld's. A slab's gap and edges are those of the whole thin slab at its k-points, surface states and underside included, so they aren't the material's own. Where a molecule has no bound empty level, its LUMO is a state of its box. The dipole is the whole cell's, and is positive where its positive end is on top. Numbers differ from state to state. Positions are those of the reacting atom, its ligands and their bonded neighbours, or of the atoms around a vacancy, with the vacuum along +z.", "each": [{"state": "the starting surface", "formula": "Ni₂₅Cl₅₀", "other_starts_relaxed_by_dft_lie_higher_by_eV": [0.07], "bonded_neighbours_Å": {"Ni73": "Cl74 2.17, Cl75 2.17, Cl66 2.31, Cl57 2.39"}, "bonds_that_tie_it_to_the_surface_Å": {"Ni73": [2.17, 2.17, 2.31, 2.39]}, "bader_charges_e": {"Ni73": 1.08}, "moments_muB": {"cell": 50.0, "Ni73": 1.66, "sizes on the other Ni": "1.59 to 1.62"}, "gap_eV": {"r²SCAN+rVV10": 1.29, "HSE06-D3(BJ)": 3.14}, "band_edges_from_the_vacuum_eV": {"r²SCAN+rVV10": {"highest_filled": -6.88, "lowest_empty": -5.59}, "HSE06-D3(BJ)": {"highest_filled": -7.68, "lowest_empty": -4.53}}, "dipole_e_Å": -0.1, "positions_Å": "Cl57 4.58 16.04 13.82; Cl66 2.78 13.38 14.08; Ni73 3.72 14.78 15.66; Cl74 5.49 13.60 16.13; Cl75 1.97 15.98 16.12"}, {"state": "the surface with 1 NH₃ on its Ni atom", "formula": "Ni₂₅NH₃Cl₅₀", "other_starts_relaxed_by_dft_lie_higher_by_eV": [0.0, 0.36, 0.45], "bonded_neighbours_Å": {"Ni73": "N76 2.00, Cl75 2.20, Cl66 2.25, Cl63 2.30"}, "bonds_that_tie_it_to_the_surface_Å": {"Ni73": [2.2, 2.25, 2.3]}, "ligands'_bonds_to_metal_atoms_Å": ["NH₃: N76–Ni73 2.00"], "rise_from_its_starting_place_Å": 0.23, "bader_charges_e": {"Ni73": 1.09, "N76": -1.11, "sum over the ligands": 0.15}, "moments_muB": {"cell": 50.0, "Ni73": 1.64, "sizes on the other Ni": "1.59 to 1.62"}, "gap_eV": {"r²SCAN+rVV10": 1.57, "HSE06-D3(BJ)": 3.4}, "band_edges_from_the_vacuum_eV": {"r²SCAN+rVV10": {"highest_filled": -6.17, "lowest_empty": -4.6}, "HSE06-D3(BJ)": {"highest_filled": -6.96, "lowest_empty": -3.56}}, "dipole_e_Å": 0.47, "positions_Å": "Cl63 -1.24 7.43 13.61; Cl66 -1.75 9.86 16.02; Ni73 -1.19 7.69 15.90; Cl75 1.00 7.71 16.06; N76 -3.06 7.00 16.09; H77 -3.20 6.12 15.58; H78 -3.65 7.69 15.62; H79 -3.42 6.88 17.03"}, {"state": "NH₃", "formula": "NH₃", "bader_charges_e": {"N1": -1.05}}, {"state": "the surface without its Ni atom and 2 Cl", "formula": "Ni₂₄Cl₄₈", "other_starts_relaxed_by_dft_lie_higher_by_eV": [0.0], "bonded_neighbours_Å": {"Cl57": "Ni16 2.41, Ni22 2.41, Ni23 2.41", "Cl65": "Ni22 2.30, Ni23 2.30", "Ni22": "Cl64 2.30, Cl65 2.30, Cl46 2.32, Cl55 2.41, Cl57 2.41", "Ni23": "Cl60 2.30, Cl65 2.30, Cl48 2.32, Cl72 2.41, Cl57 2.41", "Cl72": "Ni19 2.41, Ni23 2.41, Ni24 2.41", "Ni24": "Cl60 2.30, Cl61 2.30, Cl58 2.32, Cl72 2.41, Cl59 2.41", "Ni19": "Cl53 2.38, Cl50 2.39, Cl51 2.39, Cl58 2.39, Cl48 2.39, Cl72 2.41"}, "moments_muB": {"cell": 48.0, "sizes on the other Ni": "1.59 to 1.62"}, "gap_eV": {"r²SCAN+rVV10": 1.77, "HSE06-D3(BJ)": 3.66}, "dipole_e_Å": -0.01, "positions_Å": "Ni19 12.09 2.51 11.15; Ni22 6.80 3.92 13.48; Ni23 9.66 1.99 13.48; Ni24 12.52 0.06 13.48; Cl57 9.17 4.35 13.55; Cl65 7.41 1.73 13.86; Cl72 12.03 2.42 13.55"}, {"state": "NiCl₂(NH₃)", "formula": "NiNH₃Cl₂", "other_starts_relaxed_by_dft_lie_higher_by_eV": [0.26], "bonded_neighbours_Å": {"Ni1": "N4 2.01, Cl3 2.11, Cl2 2.11"}, "bader_charges_e": {"Ni1": 1.04, "Cl2": -0.6, "Cl3": -0.6, "N4": -1.07}, "moments_muB": {"molecule": 2.0, "Ni1": 1.6, "Cl2": 0.16, "Cl3": 0.16}, "homo_lumo_gap_eV": {"r²SCAN+rVV10": 1.68, "HSE06-D3(BJ)": 3.73}, "positions_Å": "Ni1 7.30 7.96 7.98; Cl2 7.39 9.78 9.03; Cl3 6.62 6.55 6.56; N4 8.79 6.93 8.86; H5 9.35 7.54 9.45; H6 9.39 6.49 8.17; H7 8.41 6.18 9.44"}, {"state": "NiCl₂", "formula": "NiCl₂", "bonded_neighbours_Å": {"Ni1": "Cl3 2.04, Cl2 2.04"}, "bader_charges_e": {"Ni1": 0.99, "Cl3": -0.49}, "moments_muB": {"molecule": 2.0, "Ni1": 1.55, "Cl2": 0.22, "Cl3": 0.22}}]}, "run_times": ["r²SCAN+rVV10 relaxation in our DFT code, with the learned potential PET-MAD choosing the steps, 9 runs (72 to 79 atoms): 136 to 516 s each on 16 vCPUs (AMD EPYC, Intel Xeon, Intel Xeon 6975P-C).", "r²SCAN+rVV10 single point in our DFT code, with a search for lower electronic states, 9 runs (72 to 79 atoms): 99 to 484 s each on 16 vCPUs (AMD EPYC, AMD EPYC 9755, Intel Xeon).", "search for low forms with the learned potential PET-MAD and D3(BJ), 5 runs (72 to 79 atoms): 688 to 1,167 s each on 16 vCPUs (AMD EPYC, Intel Xeon).", "search for low forms with the learned potential PET-MAD and D3(BJ) (75 atoms): 799 s on 32 vCPUs (AMD EPYC).", "rev-vdW-DF2 single point in our DFT code, with a search for lower electronic states, 3 runs (72 to 79 atoms): 93 to 314 s each on 16 vCPUs (AMD EPYC, AMD EPYC 9755).", "RPBE single point in our DFT code, with a search for lower electronic states, 3 runs (72 to 79 atoms): 63 to 120 s each on 16 vCPUs (AMD EPYC, AMD EPYC 9755, Intel Xeon).", "HSE06-D3(BJ) single point in our DFT code, with a search for lower electronic states (75 atoms): 23 s on one H100.", "ωB97M-V single point in our DFT code, with a search for lower electronic states (75 atoms): 65 s on one H100.", "anneals by molecular dynamics, and relaxations with a learned potential, and not DFT, 3 runs (72 to 79 atoms): 70 to 115 s each on one shared H100.", "HSE06-D3(BJ) single point in our DFT code, with a search for lower electronic states (79 atoms): 1,997 s on 16 vCPUs (Intel Xeon).", "ωB97M-V single point in our DFT code, with a search for lower electronic states (79 atoms): 4,286 s on 16 vCPUs (Intel Xeon).", "search for a molecule's low forms with the learned potential OrbMol-v2, 3 runs (3 to 7 atoms): 16 to 17 s each on 8 vCPUs (AMD EPYC).", "r²SCAN+rVV10 relaxation of a molecule in our DFT code, with the learned potential OrbMol-v2 choosing the steps, 4 runs (3 to 7 atoms): 15 to 122 s each on 16 vCPUs (AMD EPYC).", "r²SCAN+rVV10 single point of a molecule in our DFT code, with a search for lower electronic states, 4 runs (3 to 7 atoms): 36 to 270 s each on 8 vCPUs (AMD EPYC).", "rev-vdW-DF2 single point of a molecule in our DFT code, with a search for lower electronic states, 3 runs (3 to 7 atoms): 23 to 78 s each on 8 vCPUs (AMD EPYC).", "RPBE single point of a molecule in our DFT code, with a search for lower electronic states, 3 runs (3 to 7 atoms): 12 to 44 s each on 8 vCPUs (AMD EPYC).", "HSE06-D3(BJ) single point of a molecule in our DFT code, with a search for lower electronic states (4 atoms): 23 s on 8 vCPUs (AMD EPYC).", "ωB97M-V single point of a molecule in our DFT code, with a search for lower electronic states (4 atoms): 68 s on 8 vCPUs (AMD EPYC).", "HSE06-D3(BJ) single point in our DFT code, with a search for lower electronic states (72 atoms): 20 s on one H200.", "ωB97M-V single point in our DFT code, with a search for lower electronic states (72 atoms): 67 s on one H200.", "HSE06-D3(BJ) single point of a molecule in our DFT code, with a search for lower electronic states (7 atoms): 12 s on one H100.", "ωB97M-V single point of a molecule in our DFT code, with a search for lower electronic states, 2 runs (3 to 7 atoms): 22 to 26 s each on one H200.", "HSE06-D3(BJ) single point of a molecule in our DFT code, with a search for lower electronic states (3 atoms): 13 s on one H200.", "r²SCAN+rVV10 single point of the bulk crystal in our DFT code, with a search for lower electronic states (3 atoms): 4 s on 16 vCPUs (AMD EPYC).", "rev-vdW-DF2 single point of the bulk crystal in our DFT code, with a search for lower electronic states (3 atoms): 5 s on 16 vCPUs (AMD EPYC).", "RPBE single point of the bulk crystal in our DFT code, with a search for lower electronic states (3 atoms): 4 s on 16 vCPUs (AMD EPYC).", "HSE06-D3(BJ) single point of the bulk crystal in our DFT code, with a search for lower electronic states (3 atoms): 46 s on 16 vCPUs (AMD EPYC).", "ωB97M-V single point of the bulk crystal in our DFT code, with a search for lower electronic states (3 atoms): 14 s on one H200."]}